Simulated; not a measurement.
{"formula": "Hg3CdS4", "space_group": "I-42m", "property": "piezoelectric response", "method": {"name": "r²SCAN+rVV10, from the Berry phases and stresses of strained cells, the Born charges and the vibrations at Γ, at 0 K, with the response to a field in r²SCAN", "program": "dft", "known_error": "In our tests of r²SCAN on three crystals like wurtzite, d₃₃ was 2 to 20% from the measured one, and a soft crystal's coefficients, or those whose electrons' and atoms' parts largely cancel, can be much further off."}, "notes": ["The coefficients are the independent ones of one domain, in Voigt's notation, with x along a and y in the plane of a and b. e is for a held strain, and d for a free crystal.", "The values leave out spin–orbit coupling.", "The remaining notes are on the crystal's structure and ground state.", "The ground state's two gaps alone don't show whether spin–orbit coupling has inverted the bands."], "caution": "Some of these results are doubtful; see the notes after them.", "values": {"largest_longitudinal_e_C_per_m2": null, "largest_longitudinal_d_pC_per_N": null, "largest_shear_d_pC_per_N": null, "size_of_hydrostatic_d_pC_per_N": null, "largest_longitudinal_g_mV_m_per_N": null, "largest_thickness_coupling_k2_percent": null, "largest_shear_thickness_coupling_k2_percent": null, "largest_clamped_film_e31f_C_per_m2": null, "largest_harvesting_figure_GPa": null, "e_C_per_m2": null, "d_pC_per_N": null}, "structure": {"cell": {"a": 5.885, "c": 11.762}, "sites": [["Hg", "2a", 0, 0, 0], ["Hg", "4d", 0, 0.5, 0.25], ["Cd", "2b", 0, 0, 0.5], ["S", "8i", 0.2484, 0.2484, 0.3758]], "relaxed_in": "r²SCAN+rVV10", "starting_structure": "a calculated one from the Alexandria database"}, "ground_state": {"method": "r²SCAN+rVV10", "program": "dft", "energy_above_hull_meV_per_atom": 35, "magnetic_order": "none"}, "notes_on_the_results": {"notes": ["The numbers that follow are only as calculated, and are too unsure to count as results. In r²SCAN+rVV10 the least direct gap is only 0.20 eV, which is too small for us to rely on the response to a field. The response to a field didn't converge with the k-points. The DFT code puts the error of ε∞ at 4.3.", "Piezoelectric stress coefficients, with x along a and y in the plane of a and b: e₁₄ = −0.65 and e₃₆ = −0.64 C/m². Strain coefficients, for a free crystal, as calculated but too unsure to count: d₁₄ = −31.4 and d₃₆ = −30.5 pC/N.", "Elastic constants, with the atoms free and no field: C₁₁ = 71.9, C₁₂ = 57.7, C₁₃ = 57.7, C₃₃ = 71.8, C₄₄ = 20.8 and C₆₆ = 21.0 GPa.", "The longitudinal e is largest in size along (x, y, z) = (0.58, 0.58, 0.58), at −0.75 C/m². Of that, +1.01 comes from the electrons with the atoms held, and −1.76 from the atoms' shifts, to which the vibration at 186 cm⁻¹ (82% S, by kinetic energy) gives −1.03.", "A plate's most nearly longitudinal thickness vibration has a coupling k² of up to 3.5%, with the plate's normal along (x, y, z) = (0.58, 0.58, 0.58). Along it, the static permittivity with the cell held is 19.5, and the stiffness against stretching is 90 GPa. A shear thickness vibration's k² is up to 10.6%, with the normal along the lattice's [110].", "In a film that its substrate holds in the plane, the transverse coefficient e₃₁,f, which is the charge on its faces for a stretch in the plane, is up to 0.78 C/m² in size, with the film's normal along (x, y, z) = (0.57, 0.57, 0.59). The harvesting figure e₃₁,f²/ε is up to 3.4 GPa, with the normal along (x, y, z) = (0.57, 0.57, 0.59), where the film's relative permittivity is 20.2.", "In size, the largest longitudinal d is 17.9 pC/N, along (x, y, z) = (0.58, 0.58, 0.58). The largest voltage coefficient g of a plate with electrodes on its faces, which is d over the free crystal's permittivity, both along its normal, is 93.2 mV m/N, along (x, y, z) = (0.58, 0.58, 0.58). The largest shear coefficient of any cut is 31.4 pC/N in size, with the field along a, and the shear in the plane normal to the field. The crystal isn't polar, so an equal pressure on all sides gives no polarisation.", "The remaining notes are on the crystal's structure and ground state.", "In r²SCAN+rVV10, a gap as narrow as this crystal's is often half the real one, or less."]}, "run_times": {"this_property": ["r²SCAN+rVV10 finite-difference Γ-point phonons with their ground state (8 atoms, 200 k-points): 2.2 min on 16 vCPUs (AMD EPYC).", "r²SCAN DFPT permittivity and Born charges with their ground state, 2 runs (8 atoms): 28 min (200 k-points, 6,240-point k-mesh for the field's response in a reduced basis) and 44 min (800 k-points, 13,600-point k-mesh for the field's response in a reduced basis) on 32 vCPUs.", "r²SCAN+rVV10 single point with Berry-phase polarisation (8 atoms, 8×8×8 k-mesh): 89 s on 4 vCPUs (Intel Xeon).", "r²SCAN+rVV10 single point with Berry-phase polarisation, 4 runs (8 atoms, 8×8×8 k-mesh): 42 to 65 s each on 16 vCPUs (AMD EPYC), summing to 3.6 min.", "Together these used 40 vCPU-hours."]}}